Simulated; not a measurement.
{"material": "Fm-3m Rh(111) on R-3c GaF₃(01-12)", "family": "metals on semiconductors and insulators", "design": {"substrate": "GaF3", "film": "Rh", "fit": 1}, "method": "One abrupt interface between two stoichiometric slabs in vacuum, at 0 K, with the film strained to the substrate. Indices are on the axes of each space group's standard setting. Each crystal was relaxed beforehand in r²SCAN+rVV10 in VASP. The learned potential PET-MAD ranked its faces and endings, and with D3 chose the arrangement, and but for magnetic metals and some other magnets set the film's thinning and inner displacements and each slab's far face, which DFT holds as they are. r²SCAN+rVV10 in our DFT code (PAW, 480 eV, dipole correction) relaxed up to 6 Å on each side of the interface, and the same atoms of each slab alone, for up to three pairs of endings. The values are those of the pair with the highest work of separation less the cost of its two cuts, which is the potential's less what the bare slabs gain in DFT. Band edges are those of the unstrained bulk crystals in HSE06, plus any spin–orbit shift from r²SCAN in VASP, lined up by the atoms' potentials in each slab's middle, and followed to the interface along any field there.", "check_against_measurements": {"summary": "The barriers were compared with published measurements on 249 pairs, whatever face was measured and with a pair's two barriers related by its measured gap, and were 0.45 eV off for electrons and 0.53 for holes (root mean square), with the largest misses on wide gaps. Their differences between two substrates under one metal beat predicting none, though for electrons only narrowly without the gaps of over 5 eV, but those between two metals on one substrate didn't: they were 0.44 eV off against 0.38, though 70% of those measured at 0.2 eV or more had the right sign. The works were compared with those of 62 pairs, mostly from liquid drops on ceramics or glass and then raised by 28% (the median by which the solid metals' calculated surface energies exceed their liquids' measured surface tensions), and were 0.76 J/m² too high on average, most of all on nitrides, SiC and diamond, and their differences were worse than predicting none (1.04 against 0.54 J/m²). The dipole is unchecked. Where two metals' barriers were calculated to differ by 0.65 eV or more, the measured difference was typically a third of that, so a ranking of metals is the calculation's, and may not hold in real contacts. The 25 electron barriers that were calculated at 0.6 eV or less, with 1.5 eV or more for holes, were 0.5 eV too low on average. About a fifth of the library was added after this comparison: most of its magnets, ordered alloys and semimetals, every crystal of over 24 atoms, and those with Pr, Nd or a noble gas. Eleven electron barriers with those metals, seven of them Cr's, were then 0.77 eV off, or 0.43 without Cr on BN, which was 2.2 eV too low. Three more were stopped unfinished.", "properties": {"electron barrier": {"bar": "missed, with an error in a change of substrate of 0.63 eV, against a bar of 0.40 and 1.31 for predicting no change", "least_change_taken_as_resolved": "0.65 eV"}, "hole barrier": {"bar": "missed, with an error in a change of substrate of 0.80 eV, against a bar of 0.40 and 1.71 for predicting no change", "least_change_taken_as_resolved": "0.8 eV"}}, "failed": {"a barrier's change between two metals on one substrate": "an error of 0.44 eV, against a bar of 0.40 and 0.38 for predicting no change", "work of separation": "an error in a change of 1.04 J/m², against a bar of 0.45 and 0.54 for predicting no change"}}, "known_limit": "Against measurements of liquid metals on crystals with a gap, this method's works of separation did worse than predicting no change. They are those of ideal, clean faces, and can be many times the measured ones, above all on diamond, SiC and nitrides. Our DFT code often warns that a k-mesh, which is shifted off Γ, lacks the crystal's symmetry. For 107 bulk crystals with that warning, the HSE06 gaps were within 0.1 eV of VASP's. Its effect on the slabs is untested.", "warnings": ["Nothing tests how far the two crystals would react in time, or whether this interface could be grown. Other faces, endings or oxygen contents can give very different values."], "caution": "Some of these results are doubtful; see the notes after them.", "substrate": {"formula": "GaF3", "space_group": "R-3c", "lattice_lengths_A": [4.829, 4.829, 13.186], "face": "(01-12)", "cells_in_the_ending": 1, "outer_planes_before_relaxing": "F, F₂ at 1.3 Å, Ga₂ at 1.8 Å, F₂ at 2.2 Å (the cut goes through a plane of F₂, and leaves it partly filled, with F)", "on_the_relaxed_bare_face": "each element's outermost atom lies at a depth of 0.0 Å for F and 1.6 Å for Ga", "hse06_gap_eV": 7.76, "r2scan_rvv10_gap_without_spin_orbit_coupling_eV": 6.19, "spin_orbit_coupling_included": true, "bare_ionisation_energy_eV": 13.35, "bare_electron_affinity_eV": 5.59}, "film": {"formula": "Rh", "space_group": "Fm-3m", "lattice_lengths_A": [3.795, 3.795, 3.795], "face": "(111)", "cells_in_the_ending": 1, "outer_planes_before_relaxing": "Rh, Rh at 2.2 Å", "note": "The lattice lengths are the unstrained crystal's, and the bare levels the strained film's.", "bare_work_function_eV": 5.2}, "fit": "4 cells of Rh(111) on 1 of GaF₃(01-12), with [1-21] along [2-1-10], in 25.1 Å² and 72 atoms; the film is strained by +3.9% and −3.0% in the plane and −0.1% along its normal", "values": {"electron_barrier_eV": 0.49, "hole_barrier_eV": 7.27, "work_of_separation_J_per_m2": 0.56, "shortest_distance_across_A": 2.2, "interface_dipole_eV": -0.88}, "standard_errors": {"electron_barrier_eV": 0.2, "hole_barrier_eV": 0.2, "interface_dipole_eV": 0.2}, "definitions": {"electron_barrier_eV": "The substrate's conduction edge less the Fermi level.", "hole_barrier_eV": "The Fermi level less the substrate's valence edge.", "work_of_separation_J_per_m2": "The energy to part the interface into two relaxed slabs, with the film still strained.", "shortest_distance_across_A": "The shortest distance between an atom of the substrate and one of the film.", "interface_dipole_eV": "How far joining raises the film's levels against the substrate's, from where a common vacuum level puts them.", "standard_errors": "Rough allowances for tied endings, a field in a slab, charge in r²SCAN's bands or a semimetal's gap on the k-mesh. They aren't statistical, and leave out the method's own error."}, "search": ["the learned potential PET-MAD, with D3's dispersion, relaxed 32 placings, and has a work of separation of 0.78 J/m² for this one", "GaF₃ ends, before relaxing and in one cell of its face, in F, F₂ at 1.3 Å, Ga₂ at 1.8 Å, F₂ at 2.2 Å (the cut goes through a plane of F₂, and leaves it partly filled, with F)"], "other_endings": [], "bonding": "shortest distance across 2.20 Å (Rh–F, the film's atom first); contacts within 1.17 times their covalent radii and 0.7 Å of both atoms' shortest: Rh–F 4.0 per nm² at 2.20 Å", "structure": {"cell_A": [[4.829, 0.0, 0.0], [0.0, 5.205, 0.0], [0.0, 0.0, 48.0]], "symbols": "F F F Ga Ga F F F F F F Ga Ga F F F F F F Ga Ga F F F F F F Ga Ga F F F F F F Ga Ga F F F F F F Ga Ga F F F Rh Rh Rh Rh Rh Rh Rh Rh Rh Rh Rh Rh Rh Rh Rh Rh Rh Rh Rh Rh Rh Rh Rh Rh", "substrate_atoms": 48, "positions_from_the_learned_potential_A": [[1.8, 4.51, 6.95], [4.04, 0.24, 8.23], [3.49, 2.79, 8.17], [2.46, 4.38, 8.56], [4.83, 1.75, 8.9], [0.97, 3.29, 9.18], [1.56, 0.81, 9.17], [4.11, 1.61, 10.58], [3.03, 4.22, 10.42], [1.52, 2.46, 11.79], [0.89, 5.07, 11.78], [0.01, 1.45, 12.31], [2.43, 4.06, 12.23], [3.29, 0.45, 12.75], [3.95, 3.06, 12.75], [1.76, 3.87, 14.03], [0.66, 1.27, 14.03], [3.95, 4.69, 15.32], [3.29, 2.08, 15.32], [2.41, 3.69, 15.8], [0.0, 1.09, 15.8], [0.88, 2.69, 16.28], [1.54, 0.09, 16.28], [4.17, 0.91, 17.56], [3.07, 3.51, 17.56], [1.54, 1.72, 18.85], [0.88, 4.32, 18.85], [0.0, 0.72, 19.33], [2.41, 3.33, 19.33], [3.29, 4.93, 19.81], [3.95, 2.33, 19.81], [1.76, 3.15, 21.1], [0.66, 0.54, 21.1], [3.95, 3.96, 22.38], [3.29, 1.36, 22.38], [2.4, 2.97, 22.79], [0.0, 0.36, 22.83], [0.92, 1.93, 23.39], [1.5, 4.53, 23.39], [4.16, 0.18, 24.69], [3.16, 2.8, 24.56], [1.45, 1.06, 25.98], [0.83, 3.54, 26.02], [4.75, 5.2, 26.45], [2.42, 2.61, 26.21], [3.22, 4.12, 26.95], [3.75, 1.57, 27.01], [0.64, 5.07, 28.1], [0.02, 1.3, 41.05], [4.0, 5.2, 38.92], [0.75, 5.2, 36.76], [4.75, 1.3, 34.56], [3.92, 5.2, 32.4], [0.65, 5.2, 30.27], [0.02, 3.9, 41.05], [4.0, 2.6, 38.92], [0.75, 2.6, 36.76], [4.75, 3.9, 34.56], [3.9, 2.6, 32.4], [0.66, 2.6, 30.28], [2.43, 2.6, 41.05], [1.59, 1.3, 38.92], [3.16, 1.3, 36.76], [2.33, 2.6, 34.57], [1.49, 1.29, 32.39], [3.06, 1.31, 30.27], [2.43, 5.2, 41.05], [1.59, 3.9, 38.92], [3.16, 3.9, 36.76], [2.33, 5.2, 34.56], [1.49, 3.9, 32.4], [3.06, 3.89, 30.27]], "relaxed_positions_A": [[1.8, 4.51, 6.95], [4.04, 0.24, 8.23], [3.49, 2.79, 8.17], [2.46, 4.38, 8.56], [4.83, 1.75, 8.9], [0.97, 3.29, 9.18], [1.56, 0.81, 9.17], [4.11, 1.61, 10.58], [3.03, 4.22, 10.42], [1.52, 2.46, 11.79], [0.89, 5.07, 11.78], [0.01, 1.45, 12.31], [2.43, 4.06, 12.23], [3.29, 0.45, 12.75], [3.95, 3.06, 12.75], [1.76, 3.87, 14.03], [0.66, 1.27, 14.03], [3.95, 4.69, 15.32], [3.29, 2.08, 15.32], [2.41, 3.69, 15.8], [0.0, 1.09, 15.8], [0.88, 2.69, 16.28], [1.54, 0.09, 16.28], [4.17, 0.91, 17.56], [3.07, 3.51, 17.56], [1.54, 1.72, 18.85], [0.88, 4.32, 18.85], [0.0, 0.72, 19.33], [2.41, 3.33, 19.33], [3.29, 4.93, 19.81], [3.95, 2.33, 19.81], [1.76, 3.15, 21.1], [0.66, 0.54, 21.1], [3.95, 3.96, 22.38], [3.29, 1.36, 22.38], [2.41, 2.96, 22.84], [-0.01, 0.36, 22.87], [0.89, 1.96, 23.33], [1.52, 4.56, 23.34], [4.18, 0.19, 24.66], [3.1, 2.8, 24.59], [1.47, 1.07, 25.91], [0.85, 3.57, 25.94], [4.79, 5.21, 26.46], [2.41, 2.63, 26.32], [3.25, 4.17, 26.92], [3.81, 1.58, 26.96], [0.76, 5.05, 28.06], [0.02, 1.29, 41.03], [4.01, 5.2, 38.9], [0.75, 5.2, 36.74], [4.75, 1.3, 34.54], [3.9, 5.2, 32.38], [0.63, 5.2, 30.25], [0.02, 3.89, 41.03], [4.01, 2.59, 38.9], [0.75, 2.6, 36.74], [4.74, 3.9, 34.55], [3.9, 2.6, 32.39], [0.63, 2.59, 30.25], [2.43, 2.59, 41.03], [1.59, 1.29, 38.9], [3.16, 1.29, 36.74], [2.33, 2.6, 34.56], [1.48, 1.29, 32.38], [3.04, 1.3, 30.25], [2.43, 5.2, 41.03], [1.59, 3.89, 38.9], [3.16, 3.9, 36.74], [2.32, 5.2, 34.55], [1.48, 3.9, 32.38], [3.04, 3.89, 30.25]], "largest_force_eV_per_A": 0.022}, "notes_on_the_results": {"warnings": ["GaF₃'s bare levels, and so the dipole, are those of its partly filled plane, and may be far from a real surface's. So may the line-up, where the crystals hardly bond.", "The Fermi level has reached r²SCAN's own conduction band, whose carriers hold it back, so the barriers are less sure. The edges are read just behind the relaxed atoms.", "The calculated cell of GaF₃ differs in shape from its measured one by over 5%, so the fit and the strains may not be the real crystal's."]}, "run_times": ["structure search with the learned potential PET-MAD and D3 (72 atoms): 194 s on 16 vCPUs (AMD EPYC).", "r²SCAN+rVV10 potentials and edges of a bulk crystal in our DFT code (8 atoms): 7 s on 16 vCPUs (AMD EPYC).", "HSE06 band edges of a bulk crystal in our DFT code (8 atoms): 15 s on 16 vCPUs (Intel Xeon).", "r²SCAN+rVV10 relaxation of a slab in our DFT code, 3 runs (24 to 72 atoms): 14 to 191 s each on 16 vCPUs (AMD EPYC).", "r²SCAN+rVV10 single point of a slab in our DFT code, 3 runs (24 to 72 atoms): 32 to 130 s each on 16 vCPUs (AMD EPYC)."]}